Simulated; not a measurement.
{"formula": "Cs3AgSi4", "space_group": "Pmmn", "property": "refractive index and optical absorption", "method": {"name": "r²SCAN by independent particles, moved to HSE06's gap, without excitons, local fields, phonons or spin–orbit coupling", "program": "dft", "known_error": "In our tests on 54 crystals with direct gaps over 1.2 eV, it missed the refractive index measured below the gap by 3% on average, while Abbe numbers were about a quarter too high, and absorption near the edge was often only half the measured."}, "notes": ["The onsets share the error of HSE06's gap. In our tests on 80 compounds of Cu or Ag, HSE06 missed the measured gap by 0.35 eV on average, and was usually too narrow.", "Coordinates of k are in the reciprocal axes of the conventional cell.", "The remaining notes are on the crystal's structure and ground state.", "In an intermetallic compound, boride, carbide or silicide of a transition metal, the gap in r²SCAN can be too wide as well as too narrow."], "caution": "Some of these results are doubtful; see the notes after them.", "values": {"refractive_index_at_long_wavelengths": 2.69, "electronic_permittivity": 7.3, "refractive_index_at_589_nm": 3.22, "refractive_index_at_589_nm_by_polarisation": {"along a": 2.96, "along b": 3.01, "along c": 3.7}, "birefringence_at_long_wavelengths": 0.437, "birefringence_at_589_nm": 0.739, "abbe_number": null, "onset_of_direct_absorption_at_1_per_μm_eV": 1.82, "onset_above_band_gap_eV": 0.15, "onset_of_direct_absorption_at_10_per_μm_eV": 2.24, "direct_absorption_at_589_nm_per_μm": 8.8, "efficiency_of_an_ideal_solar_cell_0.5_μm_thick_by_direct_absorption_percent": 23.8}, "structure": {"origin_choice": 2, "cell": {"a": 7.22, "b": 12.993, "c": 6.095}, "sites": [["Cs", "2a", 0.25, 0.25, 0.0684], ["Cs", "4e", 0.25, 0.0188, 0.6529], ["Ag", "2b", 0.25, 0.75, 0.7999], ["Si", "4e", 0.25, 0.6521, 0.1688], ["Si", "4f", 0.5756, 0.25, 0.5718]], "relaxed_in": "r²SCAN", "starting_structure": "a guess, made by putting other elements into another crystal's structure, and relaxing or resizing it with learned potentials"}, "ground_state": {"method": "r²SCAN", "program": "dft", "energy_above_hull_meV_per_atom": 0, "magnetic_order": "none"}, "notes_on_the_results": {"notes": ["Every transition is moved up by 0.32 eV, which makes the least direct gap 1.82 eV, as in HSE06. The band gap in HSE06 is 1.67 eV, and without phonons nothing is absorbed between the two.", "The transition across r²SCAN's least direct gap, at a point near k = (0.38, 0.46, 0), is allowed: its Kane energy 2|p|²/m is 1.57 eV, as a mean over polarisations (0.51 along a, 0.03 along b and 4.2 along c). Several states lie at each end, and the Kane energy is summed over those at one end.", "Some polarisation reaches 1 per μm at 1.82 eV, and at 2.01 eV all of them do, a spread of 0.18 eV. By axis, it is first reached at 1.84 eV along a, 2.01 eV along b and 1.82 eV along c.", "Up to 9 eV, the mean ε₂, smoothed by 0.1 eV, has a peak of 13 at 3.4 eV.", "Light of 589 nm lies above the direct gap, so the index there is the real part of a complex one, which we haven't tested and which can change fast with the wavelength. The mean index rises by 0.0741 from 656 to 486 nm, for an Abbe number of 30.0, which doesn't count, since the crystal absorbs at or near those wavelengths.", "The mean indices, the absorption, its onsets and the efficiency are from n and k averaged over the three principal polarisations, whose permittivities are the eigenvalues of the complex tensor. The electronic permittivity is the mean of those eigenvalues in the static limit, and so needn't be the mean index squared. At 589 nm the three polarisations have indices of 2.96, 3.01 and 3.70, and coefficients 4πk/λ of 3.0, 2.4 and 21 per μm. Where the polarisations differ much, a real film or powder can be far from their mean, depending on its grains' size and orientation.", "Sunlight (AM1.5G) offers 23.3 mA/cm² above the band gap of 1.67 eV, of which a film 500 nm thick on a mirror, with no reflection at its front, absorbs 18.9 by direct transitions. With only the radiative loss of a perfect absorber with that gap, a film's efficiency would be 23.8%."]}, "run_times": {"this_property": ["HSE06 single point with band energies (16 atoms, 32 k-points, bands at 4 k-points): 21 s on 32 vCPUs (AMD EPYC).", "r²SCAN single point with independent-particle optics (16 atoms, 36 k-points, 18-point k-mesh for the optics, 159 bands, k·p interpolation between the k-points): 41 s on 4 vCPUs (AMD EPYC).", "r²SCAN single point with independent-particle optics (16 atoms, 36 k-points, 1 k-point for the optics, 33 empty bands): 26 s on 4 vCPUs (AMD EPYC).", "Together these used 16 vCPU-minutes."]}}